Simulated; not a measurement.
{"formula": "Ca5Ta4O15", "space_group": "P-3c1", "property": "spin–orbit splittings at the band edges", "method": {"name": "r²SCAN with spin–orbit coupling", "program": "dft", "known_error": "In our tests on 11 semiconductors with no atom heavier than tellurium, r²SCAN's split-off energies were typically 5% under the measured ones (in Carrier and Wei, arXiv:cond-mat/0403409), while its gaps are usually too narrow, and its spin splittings have had only one test against measurement (Sakano et al., arXiv:1205.3005)."}, "notes": ["The bands, and so the gap, were made self-consistent with spin–orbit coupling, with no atom moved.", "The crystal has an inversion, which with time reversal keeps every level twofold, so no band's spins are split.", "The remaining notes are on the crystal's structure and ground state.", "In a wide-gap oxide of Ti, V, Nb, Ta, Mo or W, the gap in r²SCAN is typically 0 to 15% below the measured edge of absorption, by our tests.", "With spin–orbit coupling a gap in r²SCAN is usually too narrow, so it needn't be nearer the real one than the gap without."], "caution": "The crystal's structure or ground state is in some doubt; see the notes after the results.", "structure": {"cell": {"a": 5.484, "c": 23.238}, "sites": [["Ca", "2b", 0, 0, 0], ["Ca", "4d", "1/3", "2/3", 0.1169], ["Ca", "4d", "1/3", "2/3", 0.2685], ["Ta", "4c", 0, 0, 0.1569], ["Ta", "4d", "1/3", "2/3", 0.4475], ["O", "6e", 0.5, 0, 0], ["O", "12g", 0.0734, 0.338, 0.1928], ["O", "12g", 0.0976, 0.3223, 0.9044]], "relaxed_in": "r²SCAN", "starting_structure": "a calculated one from the Materials Project"}, "values": {"r²SCAN_gap_without_the_coupling_eV": 3.89, "r²SCAN_gap_with_the_coupling_eV": 3.76, "valence_top_at": "Γ", "conduction_bottom_at": "Γ", "valence_spin_splitting_meV": 0, "valence_spin_splitting_coefficient_α_eV_Å": 0, "conduction_spin_splitting_meV": 0, "conduction_spin_splitting_coefficient_α_eV_Å": 0}, "ground_state": {"method": "r²SCAN", "program": "dft", "energy_above_hull_meV_per_atom": 59, "magnetic_order": "none"}, "notes_on_the_results": {"notes": ["Without the coupling, neither edge is a threefold level that lies clear of the other bands, so no split-off energy is given.", "The remaining notes are on the crystal's structure and ground state.", "Another structure of this formula, one built by analogy with a form of Sr₅Ta₄O₁₅, in space group P-3c1 too but with its atoms arranged differently, lies 57 meV per atom below the crystal.", "The ground state's band edges weren't searched for again with spin–orbit coupling, so its gap with that may be too wide."]}, "run_times": {"this_property": ["r²SCAN+SOC single point with band energies (48 atoms, 25 k-points, with a search for the band edges over many further k-points): 35 s on 16 vCPUs (AMD EPYC)."]}}